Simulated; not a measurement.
{"formula": "Ba2EuTaO6", "space_group": "R-3", "property": "phonon spectrum", "method": {"name": "harmonic phonons by finite displacements in r²SCAN", "program": "The DFT code for the forces and phonopy 4.13 for the interpolation, with our own scripts for the force constants and sums", "known_error": "In our tests of r²SCAN on magnetic insulators, mostly with a U, the highest optical frequency at Γ, without any longitudinal shift, was typically 1% from the measured one and at worst 35% (17 crystals), and the entropy, which lacks the spins' part, up to 22% too low (4)."}, "notes": ["The force constants are from frozen waves at 4 distinct wavevectors, on a superlattice that is at least 11 Å across.", "The LO–TO splitting is from Born charges and ε∞ found by perturbation theory with PBEsol+U, on the crystal as relaxed in PBEsol+U, with a U of 8.8 eV on Eu, so the longitudinal modes and the highest frequency are less sure than the rest.", "The sums over the modes are given whether or not the crystal survives to each temperature, and leave out anharmonicity, thermal expansion and the spins' part.", "An instability between the calculated wavevectors could be missed, as could a weak one to a uniform strain.", "The Debye temperature is that of a Debye spectrum with the same mean frequency, and can lie far from the usual one, which rests on the sound waves.", "The dispersion's lines are in the reciprocal axes of the conventional cell, and run from Γ up to the wave that doubles the primitive cell. A point with * is interpolated, which is least sure for the lowest branches, and can make a real mode imaginary. At ζ = 0 the longitudinal modes have their shift for that direction.", "Wavevectors q are in the reciprocal axes of the conventional cell.", "The values leave out spin–orbit coupling.", "The remaining notes are on the crystal's structure and ground state.", "r²SCAN puts Eu's filled 4f levels too high, which narrows the gap of a compound of divalent Eu or closes it, and its volume can be 5% too small. It also binds trivalent Eu too weakly, by about 0.6 eV for each Eu atom beyond its usual error, in our test against measurement.", "Beside the open 4f shell of trivalent Ce, Eu or Yb, the gap in r²SCAN usually opens at the 4f levels, and was 4 to 8 times too narrow in our tests on five oxides.", "r²SCAN can choose the wrong magnetic order, or give one to a crystal that really has none."], "caution": "The crystal's structure or ground state is in some doubt; see the notes after the results.", "values": {"has_imaginary_modes": false, "highest_frequency_cm-1": 794, "optical_frequencies_at_gamma_cm-1": [39, 39, 91, 94, 109, 109, 109, 109, 156, 161, 168, 168, 197, 197, 238, 242, 249, 249, 366, 381, 381, 492, 503, 503, 532, 532, 794], "frequencies_at_zone_boundary_cm-1": {"q = (1/2, 0, 1/2)": [61, 67, 75, 76, 80, 83, 101, 110, 129, 133, 152, 156, 170, 173, 182, 192, 227, 242, 263, 280, 345, 359, 392, 408, 469, 473, 539, 543, 685, 775], "q = (0, 1/2, 1)": [62, 67, 74, 78, 85, 92, 92, 96, 105, 132, 157, 164, 176, 185, 206, 211, 215, 242, 291, 302, 332, 345, 394, 416, 484, 487, 495, 534, 686, 779], "q = (0, 0, 3/2)": [76, 76, 79, 81, 81, 82, 125, 125, 126, 126, 154, 155, 173, 173, 187, 218, 218, 222, 278, 278, 356, 356, 374, 391, 474, 474, 543, 543, 681, 773]}, "dispersion_cm-1": {"(ζ, 0, 0)": {"ζ = 0": [0, 0, 0, 39, 39, 91, 94, 109, 109, 109, 120, 156, 161, 168, 193, 197, 209, 238, 242, 249, 366, 377, 381, 381, 492, 503, 532, 532, 661, 794], "ζ = 3/4*": [63, 67, 75, 80, 88, 93, 102, 117, 128, 132, 135, 161, 167, 183, 185, 207, 238, 243, 261, 279, 335, 363, 391, 397, 473, 492, 512, 546, 683, 776], "ζ = 3/2": [62, 67, 74, 78, 85, 92, 92, 96, 105, 132, 157, 164, 176, 185, 206, 211, 215, 242, 291, 302, 332, 345, 394, 416, 484, 487, 495, 534, 686, 779]}, "(ζ, ζ, 0)": {"ζ = 0": [0, 0, 0, 39, 39, 91, 94, 109, 109, 109, 120, 156, 161, 168, 193, 197, 209, 238, 242, 249, 366, 377, 381, 381, 492, 503, 532, 532, 661, 794], "ζ = 1/3*": [62, 68, 74, 75, 83, 84, 103, 111, 127, 140, 149, 159, 166, 171, 200, 209, 232, 257, 270, 303, 318, 344, 404, 408, 473, 484, 507, 539, 692, 775], "ζ = 1/2": [62, 67, 74, 78, 85, 92, 92, 96, 105, 132, 157, 164, 176, 185, 206, 211, 215, 242, 291, 302, 332, 345, 394, 416, 484, 487, 495, 534, 686, 779]}, "(0, 0, ζ)": {"ζ = 0": [0, 0, 0, 39, 39, 94, 109, 109, 109, 109, 117, 156, 168, 168, 197, 197, 199, 239, 249, 249, 358, 366, 381, 381, 503, 503, 532, 532, 655, 794], "ζ = 3/4*": [47, 47, 80, 80, 82, 89, 106, 109, 109, 117, 117, 163, 171, 171, 194, 211, 211, 232, 258, 258, 367, 371, 371, 379, 485, 485, 540, 540, 666, 785], "ζ = 3/2": [76, 76, 79, 81, 81, 82, 125, 125, 126, 126, 154, 155, 173, 173, 187, 218, 218, 222, 278, 278, 356, 356, 374, 391, 474, 474, 543, 543, 681, 773]}}, "density_of_states": {"bin_width_cm-1": 40, "percent_of_modes": [1, 12, 16, 10, 11, 7, 7, 3, 5, 5, 3, 3, 6, 5, 0, 0, 1, 3, 0, 3]}, "mean_frequency_cm-1": 265, "mean_frequency_by_element_cm-1": {"Ba": 94, "Eu": 150, "Ta": 176, "O": 355}, "debye_temperature_of_the_mean_frequency_K": 508, "widest_gap_cm-1": 109, "branch_groups": [{"branches": 24, "range_cm-1": [0, 416], "kinetic_energy_percent": {"O": 50, "Ba": 25, "Eu": 12, "Ta": 12}}, {"branches": 4, "range_cm-1": [469, 546], "kinetic_energy_percent": {"O": 99}}, {"branches": 1, "range_cm-1": [655, 692], "kinetic_energy_percent": {"O": 97}}, {"branches": 1, "range_cm-1": [772, 794], "kinetic_energy_percent": {"O": 100}}], "zero_point_energy_meV_per_atom": 49.2, "vibrational_free_energy_meV_per_atom": {"50 K": 49, "100 K": 46, "200 K": 30, "298 K": 6, "600 K": -108, "1000 K": -316}, "vibrational_entropy_J_per_K_mol_atoms": {"50 K": 3.0, "100 K": 9.2, "200 K": 19.8, "298 K": 27.6, "600 K": 43.5, "1000 K": 55.8}, "isochoric_heat_capacity_J_per_K_mol_atoms": {"50 K": 5.9, "100 K": 12.0, "200 K": 18.3, "298 K": 21.1, "600 K": 23.8, "1000 K": 24.5}, "isochoric_specific_heat_at_298_K_J_per_g_K": 0.3, "mean_on_site_force_constant_N_per_m": {"Ba": 88, "Eu": 239, "Ta": 434, "O": 153}, "rms_displacement_along_one_axis_at_298_K_Å": {"Ba": 0.095, "Eu": 0.067, "Ta": 0.061, "O": 0.115}, "rms_displacement_along_one_axis_at_0_K_Å": {"Ba": 0.039, "Eu": 0.03, "Ta": 0.027, "O": 0.066}, "rms_displacement_by_axis_at_298_K_Å": {"Ba": {"c": 0.098, "perpendicular to c": 0.093}, "Eu": {"c": 0.07, "perpendicular to c": 0.066}, "Ta": {"c": 0.064, "perpendicular to c": 0.059}, "O": {"c": 0.125, "perpendicular to c": 0.11}}}, "structure": {"cell": {"a": 6.053, "c": 14.617}, "sites": [["Ba", "6c", 0, 0, 0.2511], ["Eu", "3a", 0, 0, 0], ["Ta", "3b", 0, 0, 0.5], ["O", "18f", 0.0257, 0.4693, 0.2453]], "relaxed_in": "r²SCAN", "starting_structure": "a calculated one from the Materials Project"}, "ground_state": {"method": "r²SCAN", "program": "dft", "energy_above_hull_meV_per_atom": 0, "magnetic_order": "ferromagnetic", "kind_of_order_is_decided_in_this_method": false}, "notes_on_the_results": {"notes": ["The optical frequencies at Γ are without the shift of the longitudinal modes, which takes none above the highest.", "The zone's boundary is listed only where a wave doubles the cell. The softest mode there has 63% of its kinetic energy on Ba, 20% on Eu and 17% on O, and moves the atoms mostly perpendicular to c. O moves furthest.", "The forces are those of its calculated ferromagnetic order at 0 K.", "The remaining notes are on the crystal's structure and ground state.", "The crystal's relaxation began in space group I4/m with 10 atoms in the primitive cell, and didn't keep that symmetry.", "Its Eu has a moment of about 6 μB, which marks it as trivalent, or nearly so. The real trivalent ion has no moment in its ground state, since its orbital moment, which is left out here, cancels its spin. r²SCAN also puts its one empty majority-spin 4f level at or just above the Fermi level, which closes any real gap or makes it far too narrow."]}, "run_times": {"this_property": ["r²SCAN single point, 51 runs (spin-polarised): from 19 s (10 atoms, 400 k-points) to 2.1 min (20 atoms, 200 k-points) on 16 vCPUs, summing to 63 min.", "PBEsol+U single point, 4 runs (20 atoms, spin-polarised): from 19 s (24 k-points, light settings) to 28 s (32 k-points) on 4 vCPUs (AMD EPYC), summing to 96 s.", "PBEsol+U single point, 2 runs (spin-polarised): 22 s (10 atoms, 294 k-points) and 46 s (20 atoms, 140 k-points) on 16 vCPUs (AMD EPYC).", "PBEsol+U search for the lowest filling of the orbitals, 2 runs (20 atoms, 12 k-points, spin-polarised, light settings): 1.7 to 1.8 min each on 4 vCPUs (AMD EPYC).", "PBEsol+U relaxation (20 atoms, 32 k-points, spin-polarised, 6 steps): 48 s on 16 vCPUs (AMD EPYC).", "PBEsol+U single point with band energies, 2 runs (10 atoms, 294 k-points, spin-polarised): 17 s (bands at 231 k-points) and 22 s (bands at 112 k-points) on 16 vCPUs (AMD EPYC).", "PBEsol+U DFPT permittivity and Born charges with their ground state (10 atoms, 4×4×4 k-mesh, further k-points of its own for the field's response, spin-polarised): 84 s on 16 vCPUs (AMD EPYC).", "phonopy, phonon spectrum and thermal properties from given force constants (10 atoms): 3 s on 4 vCPUs (AMD EPYC).", "phonopy, phonon density of states from given force constants (10 atoms): 2 s on 4 vCPUs (AMD EPYC).", "phonopy, phonon dispersion from given force constants (10 atoms): 2 s on 4 vCPUs (AMD EPYC).", "Together these used 18 vCPU-hours."]}}